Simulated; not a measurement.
{"formula": "In3NpF7", "space_group": "Cm", "property": "magnetic ground state among collinear orders", "method": {"name": "r²SCAN+U (U = 1 eV on Np)", "program": "dft", "known_error": "Our tests don't give its error for the magnetic order of a compound of Np or Pu, and it can choose the wrong order, or give one to a crystal that really has none."}, "notes": ["The moments are spins alone, and a site's is that within a sphere whose radius is about 0.4 of its atom's shortest bond.", "The values with spin–orbit coupling rest on a further run, with no atom moved and the spins started along c. All the others leave it out. A small change in an actinide's spin doesn't show that the coupling matters little.", "The moments on neptunium are the spins alone, without the orbital moment, which opposes the spin and is usually as large or larger. The real moments on neptunium, and their order, may be quite different, or they may vanish."], "caution": "Some of these results are doubtful; see the notes after them.", "structure": {"cell": {"a": 8.746, "b": 8.039, "c": 7.55, "beta": 118.21}, "sites": [["In", "2a", 0, 0, 0], ["In", "4b", 0.0859, 0.2469, 0.6194], ["Np", "2a", 0.564, 0, 0.1727], ["F", "2a", -0.2133, 0, 0.1176], ["F", "2a", 0.4243, 0, 0.3447], ["F", "2a", 0.7266, 0, 0.7185], ["F", "4b", 0.1856, 0.2901, 0.3762], ["F", "4b", 0.4073, 0.1833, 0.9448]], "relaxed_in": "r²SCAN+U (U = 1 eV on Np)", "starting_structure": "a calculated one from the Alexandria database"}, "values": {"magnetic_order": "ferromagnetic", "kind_of_order_is_decided_in_this_method": false, "net_moment_μB_per_formula_unit": 3.0, "magnetisation_T": 0.15, "site_moments_μB": {"Np": 2.57}, "with_spin_orbit": {"sizes_of_spin_moments_μB": {"Np": 2.45}, "net_spin_moment_μB_per_formula_unit": 2.87}, "without_it_on_the_same_k_points": {"sizes_of_spin_moments_μB": {"Np": 2.57}, "net_spin_moment_μB_per_formula_unit": 3.0}, "list_of_orders": [{"order": "spins opposed in half of the Np–Np pairs at 5.94 Å and all at 7.55 Å", "energy_meV_per_magnetic_atom": -0.1}, {"order": "spins opposed in half of the Np–Np pairs at 5.94 Å and none at 7.55 Å", "energy_meV_per_magnetic_atom": 0.0}, {"order": "spins opposed in none of the Np–Np pairs at 5.94 Å and all at 7.55 Å", "energy_meV_per_magnetic_atom": 0.0}, {"order": "spins opposed in all of the Np–Np pairs at 5.94 Å and none at 7.55 Å", "energy_meV_per_magnetic_atom": 0.0}, {"order": "parallel spins", "energy_meV_per_magnetic_atom": 0}]}, "ground_state": {"method": "r²SCAN+U", "program": "dft", "energy_above_hull_meV_per_atom": 160}, "notes_on_the_results": {"notes": ["By their coarse meshes of k-points, the list's energies can be several meV off.", "The lowest orders that were compared lie within 1 meV per magnetic atom of each other, so in this method the crystal would order only below about 10 K, if at all, unless other pairs of spins couple more strongly.", "The crystal's relaxation moved far from the starting structure.", "The magnetic order is undecided, since the lowest states are too close to rank with confidence. One of them has opposed spins and no net moment, and the values are for another.", "This is the lowest state found from seven collinear starts. The list's distances and energies, per Np, are from rougher runs with fewer k-points, on the structure relaxed from parallel spins. With the full k-points, and relaxed only where that promised a gain, the best other state lies within 0.1 meV per Np of it. The gap depends on the order: in r²SCAN+U and on the same k-points, another state, with opposed spins and no net moment, has a gap that is 0.07 eV wider. The list leaves out further states, from +0.1 up.", "The electrons with a U may settle in several states, and this is the lowest that a search found in this cell."]}}